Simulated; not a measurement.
{"formula": "Mg2HfZr", "space_group": "P2_1/m", "property": "electric field gradients and quadrupole couplings", "method": {"name": "r²SCAN", "program": "dft", "known_error": "In our tests on 74 crystals, 83 quadrupole couplings of various elements lay typically 10% from the measured ones, and within 25% four times in five, though small ones can be far off."}, "notes": ["The gradients are for atoms at rest. Vzz is the tensor's principal value of largest size. A coupling is the size of eQVzz/h, for the isotope's tabulated quadrupole moment Q (Stone, IAEA, INDC(NDS)-0833, 2021). A site's number counts its element's sites in the structure's order.", "Spin–orbit coupling is left out, which can move the gradients at and beside Hf. In our tests it moved some heavy elements' by next to nothing, and Bi's in Bi₂Se₃ by over half."], "caution": "Some of these results are doubtful; see the notes after them.", "values": {"sites": {"Mg1": {"Vzz_1e21_V_per_m2": -1.27, "asymmetry": 0.01, "Vzz_axis": "at 36° to its shortest bond (to Mg)", "isotope": "25Mg", "quadrupole_coupling_size_MHz": 6.1, "highest_NQR_line_MHz": 1.83}, "Mg2": {"Vzz_1e21_V_per_m2": -1.25, "asymmetry": 0.01, "Vzz_axis": "at 35° to its shortest bond (to Mg)", "isotope": "25Mg", "quadrupole_coupling_size_MHz": 6.03, "highest_NQR_line_MHz": 1.81}, "Hf": {"Vzz_1e21_V_per_m2": 15.8, "asymmetry": 0.09, "isotope": "177Hf", "quadrupole_coupling_size_MHz": 1288, "highest_NQR_line_MHz": 276}, "Zr": {"Vzz_1e21_V_per_m2": 6.79, "asymmetry": 0.36, "isotope": "91Zr", "quadrupole_coupling_size_MHz": 28.9, "highest_NQR_line_MHz": 8.47}}}, "structure": {"cell": {"a": 5.597, "b": 3.202, "c": 10.52, "beta": 100.6}, "sites": [["Mg", "2e", 0.1282, 0.25, 0.1254], ["Mg", "2e", 0.3732, 0.25, 0.8731], ["Hf", "2e", 0.5411, 0.25, 0.3836], ["Zr", "2e", 0.9536, 0.25, 0.6179]], "relaxed_in": "r²SCAN", "starting_structure": "a calculated one from the Alexandria database"}, "ground_state": {"method": "r²SCAN", "program": "dft", "energy_above_hull_meV_per_atom": 57, "magnetic_order": "none"}, "notes_on_the_results": {"notes": ["At Hf and Zr, a coarser mesh of k-points may change the gradient by up to a quarter, or by 0.04 × 10²¹ V/m² where it is small.", "The remaining notes are on the crystal's structure and ground state.", "Another structure of this formula, one from OQMD in space group P4mm, lies 53 meV per atom below the crystal."]}, "run_times": {"this_property": ["r²SCAN single point with electric field gradients, 2 runs (8 atoms): 18 s (2,304 k-points) and 25 s (1,000 k-points) on 16 vCPUs."]}}